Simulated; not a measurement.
{"formula": "Na4HfO4", "space_group": "P-1", "property": "orbital make-up of the electronic states", "method": {"name": "r²SCAN, with Löwdin's projections of the states", "program": "our DFT code", "known_error": "In our tests on 61 crystals, our DFT code and VASP agreed within 0.05 eV on a centre and 1 point on a share nine times in ten, but another choice of orbitals often changes a share by 10 to 60% of itself, and typically moves a centre by 0.1 eV, or by 0.3 for an early metal's d and 0.7 for a metal's p."}, "notes": ["Our DFT code projects the states on free atoms' orbitals, made orthogonal by Löwdin's method, and our own script averages over energy, so counts and shares are approximate.", "A shell's centre is the mean energy of the middle 80% of its filled states, over all its element's atoms, and its marks are the means around their 10% and 90% points. Its count includes its share of the bonds, so a formally empty shell has one too.", "What a shell has below the lowest energy that is counted, as in the 2s bands of N, O and F, is left out, so its count can be short.", "Energies are from the valence-band top, and states are counted down to −12 eV. A shell may have gaps between its marks, so its centre is a mean and needn't be a level. Weight in a distant band can pull a mark far out, and the centre too.", "The shares of the highest filled and the lowest empty state are means over any states that are degenerate with them. Those within 0.3 eV can differ, since a flatter band nearby can outweigh that state.", "These states are calculated without spin–orbit coupling, which would split Hf 5d.", "The remaining notes are on the crystal's structure and ground state.", "The gap in r²SCAN is typically 20 to 30% too narrow, by our tests."], "caution": "Some of these results are doubtful; see the notes after them.", "values": {"filled_shells": {"Hf 5d": {"electrons_per_atom": 2.0, "centre_eV": -1.7, "lower_mark_eV": -2.1, "upper_mark_eV": -1.2}, "O 2p": {"electrons_per_atom": 5.1, "centre_eV": -0.98, "lower_mark_eV": -2.0, "upper_mark_eV": -0.2}}, "shares_within_0.3_eV_of_the_valence_band_top_percent": {"O 2p": 97, "the rest": 3}, "shares_within_0.3_eV_of_the_conduction_band_bottom_percent": {"O 2p": 3, "Hf 5d": 1, "the rest": 96}, "shares_of_the_highest_filled_state_percent": {"O 2p": 97, "the rest": 2}, "shares_of_the_lowest_empty_state_percent": {"Hf 5d": 1, "O 2p": 1, "the rest": 98}}, "structure": {"cell": {"a": 5.892, "b": 5.909, "c": 8.804, "alpha": 82.49, "beta": 71.39, "gamma": 68.22}, "sites": [["Na", "2i", 0.0198, 0.2645, 0.439], ["Na", "2i", 0.1112, 0.7176, 0.1947], ["Na", "2i", 0.2589, 0.2385, 0.008], ["Na", "2i", 0.4349, 0.2459, 0.5974], ["Hf", "2i", 0.3397, 0.7202, 0.7649], ["O", "2i", 0.1287, 0.5178, 0.8052], ["O", "2i", 0.2042, 0.984, 0.622], ["O", "2i", 0.3235, 0.4744, 0.3703], ["O", "2i", 0.3478, 0.8375, 0.9592]], "relaxed_in": "r²SCAN", "starting_structure": "a calculated one from the Open Quantum Materials Database"}, "ground_state": {"method": "r²SCAN", "program": "our DFT code", "energy_above_hull_meV_per_atom": 45, "magnetic_order": "none"}, "notes_on_the_results": {"notes": ["The rest of the states lies in shells that aren't named, such as most elements' outer s, or in no orbital, as between the atoms. At the conduction-band bottom it is so large that the named shells are a poor description. Most metals' empty p shells aren't projected on, so their neighbours' counts and shares take in part of that weight."]}, "run_times": {"this_property": ["Our DFT code, r²SCAN single point with density of states (18 atoms, 75 k-points, 770-point k-mesh for the density of states): 86 s on 16 vCPUs (Intel Xeon)."]}}